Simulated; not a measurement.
{"material": "amorphous Al₅₁Hf₄₉ oxide", "nominal_atomic_percent": {"Al": 18.58, "Hf": 17.85, "O": 63.57}, "how_its_cells_were_made": "The learned potential PET-MAD-S 1.6 cooled 6 melts of about 97 atoms (starting temperature 3900 to 4400 K) at 86 to 97 K/ps, with its pressure corrected to DFT's, to 45% of their starting temperature, and then to 300 K in a few ps. VASP, in r²SCAN+rVV10 without spin, then relaxed each glass's atoms and volume at 0 K. Springs kept the hot anions from pairing. So fast a quench leaves more disorder than a real glass has, and the composition may really crystallise or unmix.", "cells": 6, "density": {"method": "The volume that VASP's r²SCAN+rVV10 gave after the learned potential's quench.", "known_error": "It was 4% from the measured density (root mean square) in 45 oxide glasses and dense films.", "g_per_cm3": 6.79}, "thermal_conductivity": {"method": "Calculated by the harmonic theory of Allen and Feldman, in r²SCAN+rVV10 without spin, by our plane-wave PAW DFT code. That relaxed each cell's atoms again at its volume, to 0.003 eV/Å, and found its force constants by perturbation theory, at 500 eV and Γ. They were interpolated to 4×4×4 wavevectors, with the long-ranged forces of the Born charges. A mode's diffusivity sums its couplings to the others by the heat flux, and we gave that sum's delta function a Gaussian's standard deviation of 1.3 to 1.4 meV, which is four spacings of the lower half of the modes. The modes have Bose–Einstein statistics, and the structure is frozen at every temperature. Anharmonicity, the long free paths of sound waves, any electrons' heat and a film's interfaces are left out.", "known_error": "It usually reads low, and it failed its check on films. For about 55 bulk oxide glasses at room temperature, it gave a median 0.8 of the measured value, and 0.65 to 1.1 for eight in ten. About a quarter of those were measured as diffusivities, which we multiplied by our own heat capacities. For 19 oxide and nitride films the median was 0.8 too, but that range was 0.5 to 1.6, and it predicted the changes between one laboratory's films no better than assuming none. In–Zn and In–Ga–Zn oxides read 0.45 to 0.75, and no oxide of Hf or Zr could be checked. Other temperatures are nearly unchecked, and the cold values can be much lower still, as Si₃N₄'s was at 100 K.", "numerical_tests": "In tests on three to fourteen oxide cells each, other k-points, a higher cutoff or HSE06 moved the value at 300 K by under 2%. Twice the atoms moved Al₂O₃'s by 2%, and SiO₂'s by −1 ± 8%. VASP's force constants, with our own sum, agreed within 3% in two cells.", "at_300_k_w_per_m_k": 0.889, "its_standard_error_over_the_cells": 0.02, "by_cell_at_300_k_w_per_m_k": {"1": 0.874, "2": 0.953, "3": 0.893, "4": 0.917, "5": 0.891, "6": 0.805}, "thermal_diffusivity_at_300_k_mm2_per_s": 0.352, "by_temperature_w_per_m_k": {"100 K": 0.371, "150 K": 0.55, "200 K": 0.695, "250 K": 0.806, "300 K": 0.889, "400 K": 0.996, "500 K": 1.06, "600 K": 1.1}}, "minimum_thermal_conductivity": {"method": "Cahill and Pohl's formula, for comparison, with the speeds of sound from Voigt's averages of VASP's r²SCAN+rVV10 elastic constants. For those a learned potential proposed how the ions follow a strain.", "known_error": "For about 75 oxides and nitrides, the value at 300 K was a median 1.0 times the measured one, and 0.7 to 1.6 for eight in ten. Such cells' Young's moduli average about a fifth under the measured ones, so the speeds are probably a tenth low.", "longitudinal_and_transverse_speeds_km_per_s": [5.6, 2.99], "at_300_k_w_per_m_k": 1.1, "at_high_temperature_w_per_m_k": 1.3}, "thermodynamics": {"method": "Our harmonic sums over the same r²SCAN+rVV10 modes of our DFT code, at constant volume.", "known_error": "They weren't checked against measurements. They leave out anharmonicity, expansion, the glass transition and the configurational entropy.", "heat_capacity_j_per_g_k": {"100 K": 0.134, "150 K": 0.212, "200 K": 0.279, "250 K": 0.332, "300 K": 0.372, "400 K": 0.426, "500 K": 0.458, "600 K": 0.477}, "vibrational_entropy_at_300_k_j_per_k_and_mole_of_atoms": 16.8, "zero_point_energy_mev_per_atom": 78.8}, "vibrations": {"method": "Our sums over the same harmonic r²SCAN+rVV10 modes and Allen–Feldman diffusivities of our DFT code, with the cells pooled. A participation ratio is 1 where all atoms share a mode's energy equally.", "known_error": "They weren't checked against measurements. In four cells of various glasses, VASP's wavenumbers agreed within about 5 cm⁻¹ (root mean square). So small a cell describes the lowest band poorly, and overstates a localised mode's participation ratio.", "columns": ["per cent of the modes", "their mean diffusivity in mm²/s", "per cent of the conductivity at 300 K", "their mean participation ratio at Γ", "per cent of the infrared intensity at Γ, by the Born charges of every cell"], "by_wavenumber_per_cm": {"0 to 100": [6.7, 0.591, 15.8, 0.17, 0.6], "100 to 200": [14.5, 0.355, 20.0, 0.25, 3.9], "200 to 300": [14.2, 0.338, 17.2, 0.42, 10.8], "300 to 400": [13.9, 0.344, 15.3, 0.41, 14.7], "400 to 500": [13.7, 0.335, 12.8, 0.39, 19.0], "500 to 600": [12.2, 0.302, 8.7, 0.35, 18.7], "600 to 700": [9.5, 0.283, 5.2, 0.31, 15.6], "700 to 800": [8.3, 0.268, 3.4, 0.26, 9.3], "800 to 900": [5.7, 0.219, 1.5, 0.16, 5.4], "900 to 1000": [1.2, 0.093, 0.1, 0.05, 1.7], "1000 to 1100": [0.1, 0.05, 0.0, 0.02, 0.2]}}, "dielectric_response": {"method": "Perturbation theory in r²SCAN+rVV10 by our DFT code, on a shifted 2×2×2 mesh, with the ions' part from the harmonic modes at Γ. One soft mode can dominate that part in a cell, so these are medians over every cell.", "known_error": "These weren't themselves checked against measurements. In 356 oxide cells both constants were a median 2% above those of a method in VASP, whose static constant erred by about 25% against measured oxides. That one was 1.6 to 1.8 times too high for five of nine films with much La or Zr, and only 0.4 to 0.6 of the four highest measured constants, those of Nb₂O₅, SrTa₂O₆, LaLuO₃ and a bismuth borate.", "electronic_dielectric_constant": 3.64, "static_dielectric_constant": 13.7, "mean_born_charges_e": {"Al": 2.94, "Hf": 4.73, "O": -2.19}}, "run_times": ["r²SCAN+rVV10 relaxation, perturbation theory with a field and Allen–Feldman sums in our DFT code, 6 runs (96 to 99 atoms): 471 to 569 s each on 16 vCPUs (AMD EPYC)."]}